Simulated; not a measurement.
{"formula": "Zr4CoP", "space_group": "P4/mcc", "property": "phonon spectrum", "method": {"name": "harmonic phonons by finite displacements in r²SCAN", "program": "The DFT code for the forces and phonopy 4.13 for the interpolation, with our own scripts for the force constants and sums", "known_error": "Our tests against measurement had no spectrum whose electrons changed their state."}, "notes": ["The remaining notes are on the crystal's structure and ground state.", "r²SCAN puts the magnetic metals Cr, Fe and Co too low in energy beside many of their compounds, so one that has been made can seem unstable, most of all where that element is among its competing phases."], "caution": "Some of these results are doubtful; see the notes after them.", "structure": {"cell": {"a": 6.387, "c": 5.46}, "sites": [["Zr", "8m", 0.1592, 0.3307, 0], ["Co", "2a", 0, 0, 0.25], ["P", "2c", 0.5, 0.5, 0.25]], "relaxed_in": "r²SCAN", "starting_structure": "a calculated one from the Materials Project"}, "values": {"has_imaginary_modes": null, "highest_frequency_cm-1": null, "mean_frequency_cm-1": null, "zero_point_energy_meV_per_atom": null, "vibrational_entropy_J_per_K_mol_atoms": null, "isochoric_heat_capacity_J_per_K_mol_atoms": null}, "ground_state": {"method": "r²SCAN", "program": "dft", "energy_above_hull_meV_per_atom": 117, "magnetic_order": "ferrimagnetic", "kind_of_order_is_decided_in_this_method": false}, "notes_on_the_results": {"notes": ["Those differ slightly, which adds to the error of any difference between the runs, and can by itself fail a check.", "The spectrum isn't settled, since shifts of the atoms by about 0.003 Å changed the energy or the moments by more than harmonic forces allow.", "So the following numbers, which the forces give all the same, don't count as values. They may be far off, and show neither that the crystal is stable nor that it would distort. They were found by frozen waves at 6 distinct wavevectors, interpolated by phonopy from a superlattice that is at least 10 Å across. The lowest mode is 35 cm⁻¹ at X.", "At Γ the optical modes are at 107 (×2), 114, 114, 116 (×2), 118, 139, 139 (×2), 143, 147, 155 (×2), 155 (×2), 164, 172, 174, 177 (×2), 184, 186, 188, 189 (×2), 200, 222, 269, 282 (×2) and 300 (×2) cm⁻¹. No mode elsewhere is higher.", "On the zone's boundary, where a wave doubles the cell, the lowest mode at each point is 35 cm⁻¹ at X, 53 cm⁻¹ at M, 70 cm⁻¹ at R, 79 cm⁻¹ at A and 89 cm⁻¹ at Z. The softest has 90% of its kinetic energy on Zr and 10% on P, and moves the atoms mostly perpendicular to c.", "The sums over the zone give a mean frequency of 163 cm⁻¹, a zero-point energy of 30.4 meV per atom, and at 298 K an entropy of 33.4 and a heat capacity of 23.6 J/(K·mol of atoms). The lowest gap in the spectrum runs from 269 to 280 cm⁻¹.", "The remaining notes are on the crystal's structure and ground state.", "The magnetic order is undecided, since the lowest states are too close to rank with confidence. DFT often gives a metal weak moments that the real one lacks, so this one's may not be real."]}, "run_times": {"this_property": ["r²SCAN single point, 27 runs (spin-polarised): from 25 s (12 atoms, 384 k-points) to 18 min (24 atoms, 192 k-points) on 16 vCPUs, summing to 2.7 h.", "r²SCAN single point, 2 runs (24 atoms, 192 k-points, spin-polarised): 6.8 to 78 min each on 32 vCPUs.", "r²SCAN single point, with its SCF unconverged, 2 runs (24 atoms, 192 k-points, spin-polarised): 35 to 63 min each on 16 vCPUs (AMD EPYC).", "phonopy, phonon spectrum and thermal properties from given force constants (12 atoms): 2 s on 4 vCPUs (AMD EPYC).", "Together these used 114 vCPU-hours."]}}